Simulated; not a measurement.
{"formula": "NdTl", "space_group": "Pm-3m", "property": "Raman spectrum", "method": {"name": "harmonic modes at Γ, from force constants by perturbation theory in r²SCAN", "program": "Our DFT code, with our own scripts for the modes and their symmetries", "known_error": "In our tests on 8 metals, half of 23 measured Raman lines were met within 2.1%, but three were 13 to 15% off."}, "notes": ["The k-points can move a metal's low modes far: in our tests a denser mesh raised one by half in one metal, and made a large imaginary one real in another.", "The vibrations are calculated without spin–orbit coupling, which can shift them with such heavy atoms.", "Our tests of these vibrations against measurement had no crystal with a partly filled 4f shell in the core.", "The remaining notes are on the crystal's structure and ground state.", "Nd is calculated as trivalent, with its 4f electrons held in the core, so their moment and levels are left out. Its PAW file is pslibrary's, regenerated with an added f projector that was set by agreement with VASP.", "The ground state's values with spin–orbit coupling are our DFT code's without it, plus the changes that VASP finds in r²SCAN, since our DFT code can't add it with our PAW files that hold 4f electrons in the core."], "values": {"lines_allowed_by_symmetry": 0, "strongest_line_cm-1": null, "strongest_line_percent_of_area": null, "strongest_line_efficiency_1e-9_per_cm_per_sr": 0, "total_efficiency_1e-9_per_cm_per_sr": 0, "lines": [], "optical_modes_by_where_symmetry_allows_them": {"infrared": "T1u"}}, "structure": {"cell": {"a": 3.886}, "sites": [["Nd", "1a", 0, 0, 0], ["Tl", "1b", 0.5, 0.5, 0.5]], "relaxed_in": "r²SCAN", "starting_structure": "a measured one from the Crystallography Open Database"}, "ground_state": {"method": "r²SCAN", "program": "our DFT code", "energy_above_hull_meV_per_atom": 0, "magnetic_order_without_4f_moments": "none"}, "notes_on_the_results": {"notes": ["There is no first-order Raman line. Weaker scattering by pairs of phonons isn't calculated.", "A separate calculation of its harmonic spectrum, by frozen waves, found no imaginary mode at its own wavevectors."]}, "run_times": {"this_property": ["Our DFT code, r²SCAN DFPT Γ-point phonons with their ground state (2 atoms, 3,456 k-points): 42 s on 16 vCPUs (Intel Xeon)."]}}